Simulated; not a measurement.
{"formula": "Cu3Mo4O12", "space_group": "R-3", "property": "dielectric response", "method": {"name": "PBEsol+U (U = 7 eV on Cu and 4.38 eV on Mo) perturbation theory, at 0 K", "program": "dft", "known_error": "In our tests of PBEsol on magnetic insulators, nearly all with a U, the electronic permittivity was typically 17% above the measured one (17 crystals, whose mean errors ran from 5 to 40%), and the static one typically 15% off, mostly too high, and at worst by about 43% (19, many measured at room temperature), but no tested crystal had a moment on a 4d or 5d metal."}, "notes": ["The remaining notes are on the crystal's structure and ground state.", "r²SCAN binds monovalent Cu in oxides too weakly against divalent Cu and the metal, by about 0.1 eV for each Cu atom in our test against measurement. So it makes Cu₂O unstable against CuO and Cu, though the real one is stable.", "The gap in r²SCAN+U may be too narrow, but a U on Mo or W can also open a gap in a crystal that is really a metal.", "r²SCAN+U can choose the wrong magnetic order, or give one to a crystal that really has none.", "With a U, an order of the d orbitals can distort a crystal far more than it really does."], "structure": {"cell": {"a": 10.573, "c": 6.485}, "sites": [["Cu", "9d", 0.5, 0, 0.5], ["Mo", "3a", 0, 0, 0], ["Mo", "9e", 0.5, 0, 0], ["O", "18f", 0.014, 0.1579, 0.1672], ["O", "18f", 0.0477, 0.2716, 0.5848]], "relaxed_in": "r²SCAN+U (U = 2.7 eV on Mo)", "starting_structure": "a calculated one from the Materials Project"}, "values": {"static_permittivity": null, "electronic_permittivity": null, "ionic_permittivity": null, "refractive_index": null, "principal_refractive_indices": null, "birefringence": null, "reflectance_below_the_gap": null, "electronic_polarisability_Å3_per_formula_unit": null, "static_permittivity_tensor": null, "electronic_permittivity_tensor": null, "born_charges_e": null, "infrared_active_frequencies_cm-1": null, "permittivity_that_each_adds": null, "other_optical_frequencies_cm-1": null, "highest_polar_longitudinal_frequency_cm-1": null}, "ground_state": {"method": "r²SCAN+U", "program": "dft", "energy_above_hull_meV_per_atom": 4, "magnetic_order": "ferrimagnetic"}, "notes_on_the_results": {"notes": ["No permittivity is given. In r²SCAN+U the gap is under 0.3 eV, so the crystal was relaxed again in PBEsol+U, with a U of 7 eV on Cu and 4.38 eV on Mo. These results are for that crystal, and the structure that is given is the one from which it began. The new cell is 0.3% smaller, and its gap on the k-mesh is 0.02 eV. In PBEsol+U the crystal has no gap, so it screens a steady field completely.", "The remaining notes are on the crystal's structure and ground state.", "The crystal's relaxation began in space group Im-3 with 19 atoms in the primitive cell, and didn't keep that symmetry.", "Against the structure on which the magnetic orders were first compared, the lowest one's relaxation shifts atoms by up to 0.06 Å."]}, "run_times": {"this_property": ["PBEsol+U single point, 10 runs (19 atoms, spin-polarised): from 9 s (3×3×3 k-mesh, light settings) to 23 s (48 k-points) on 4 vCPUs (AMD EPYC), summing to 2.7 min.", "PBEsol+U search for the lowest filling of the orbitals, 2 runs (19 atoms, 18 k-points, spin-polarised, light settings): 13 s to 2.0 min each on 4 vCPUs (AMD EPYC).", "PBEsol+U relaxation, 3 runs (19 atoms, spin-polarised): from 41 s (96 k-points, 9 steps) to 67 s (8×8×8 k-mesh, 2 steps) on 16 vCPUs (AMD EPYC), summing to 2.7 min.", "PBEsol+U single point with band energies, 4 runs (19 atoms, 8×8×8 k-mesh, spin-polarised): from 45 s (bands at 84 k-points) to 84 s (bands at 504 k-points) on 16 vCPUs (AMD EPYC), summing to 3.8 min.", "Together these used 2.1 vCPU-hours."]}}